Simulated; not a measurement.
{"formula": "Sc2FeGeSi", "space_group": "C2/m", "property": "magnetic moments under pressure", "method": {"name": "r²SCAN, from cells of slightly less and more volume with the shape and atoms relaxed, at 0 K", "program": "dft", "known_error": "In our tests of r²SCAN on three strongly magnetic metals, the net moment's fall with pressure was within 12% of the measured one in two of them, but three times too small in YFe₂, and in 29 crystals whose d ln m/d ln V was 1 or more, another meta-GGA found no magnetic order in half, and typically differed by a factor of two in the rest."}, "notes": ["The remaining notes are on the crystal's structure and ground state.", "r²SCAN puts the magnetic metals Cr, Fe and Co too low in energy beside many of their compounds, so one that has been made can seem unstable, most of all where that element is among its competing phases.", "r²SCAN can give a metal moments that are too large, or that the real one lacks, and can choose the wrong order."], "caution": "The crystal's structure or ground state is in some doubt; see the notes after the results.", "structure": {"cell": {"a": 9.965, "b": 3.994, "c": 9.594, "beta": 118.18}, "sites": [["Sc", "4i", 0.0031, 0, 0.3319], ["Sc", "4i", 0.1855, 0, 0.1109], ["Fe", "4i", 0.272, 0, 0.629], ["Ge", "4i", 0.4818, 0, 0.1236], ["Si", "4i", 0.3561, 0, 0.4345]], "relaxed_in": "r²SCAN", "starting_structure": "a calculated one from the Open Quantum Materials Database"}, "values": {"log_moment_slope_with_log_volume": 1.94, "hydrostatic_bulk_modulus_GPa": 106}, "ground_state": {"method": "r²SCAN", "program": "dft", "energy_above_hull_meV_per_atom": 12, "magnetic_order": "antiferromagnetic"}, "notes_on_the_results": {"notes": ["With 2% less and more volume (steps of 0.02 in ln V), and the shape and atoms relaxed, in the same magnetic order, the pressure changes by +2.21 and −2.03 GPa, which is a bulk modulus of 106 GPa. Each 1% of volume changes a by 0.37%, b by 0.30% and c by 0.35%, and the angles too.", "The integral of the spin density's size, which is 0.55 μB per atom, changes by −4.06% when squeezed and by +3.71% when stretched, so d ln m/d ln V is 1.94.", "The remaining notes are on the crystal's structure and ground state.", "In its magnetic order, a distortion strains the crystal by up to 0.3% and shifts atoms by up to 0.02 Å, which is averaged out in the structure that is given."]}, "run_times": {"this_property": ["r²SCAN relaxation in a fixed cell, 9 runs (20 atoms, 300 k-points, spin-polarised): from 68 s (2 steps) to 3.2 min (5 steps) on 16 vCPUs (AMD EPYC), summing to 23 min."]}}